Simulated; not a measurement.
{"formula": "YScZn6", "space_group": "P4/mmm", "property": "electric field gradients and quadrupole couplings", "method": {"name": "r²SCAN", "program": "dft", "known_error": "In our tests on 74 crystals, 83 quadrupole couplings of various elements lay typically 10% from the measured ones, and within 25% four times in five, though small ones can be far off."}, "notes": ["The gradients are for atoms at rest. Vzz is the tensor's principal value of largest size. A coupling is the size of eQVzz/h, for the isotope's tabulated quadrupole moment Q (Stone, IAEA, INDC(NDS)-0833, 2021). A site's number counts its element's sites in the structure's order."], "caution": "Some of these results are doubtful; see the notes after them.", "values": {"sites": {"Y": {"Vzz_1e21_V_per_m2": -0.3, "asymmetry": 0.0}, "Sc": {"Vzz_1e21_V_per_m2": 0.17, "asymmetry": 0.0, "Vzz_axis": "along c", "isotope": "45Sc", "quadrupole_coupling_size_MHz": 0.897, "highest_NQR_line_MHz": 0.192}, "Zn1": {"Vzz_1e21_V_per_m2": -0.81, "asymmetry": 0.0, "isotope": "67Zn", "quadrupole_coupling_size_MHz": 2.4, "highest_NQR_line_MHz": 0.721}, "Zn2": {"Vzz_1e21_V_per_m2": 0.62, "asymmetry": 0.0, "isotope": "67Zn", "quadrupole_coupling_size_MHz": 1.82, "highest_NQR_line_MHz": 0.546}, "Zn3": {"Vzz_1e21_V_per_m2": 0.31, "asymmetry": 0.1, "isotope": "67Zn", "quadrupole_coupling_size_MHz": 0.913, "highest_NQR_line_MHz": 0.273}}}, "structure": {"cell": {"a": 4.556, "c": 6.431}, "sites": [["Y", "1a", 0, 0, 0], ["Sc", "1d", 0.5, 0.5, 0.5], ["Zn", "1b", 0, 0, 0.5], ["Zn", "1c", 0.5, 0.5, 0], ["Zn", "4i", 0, 0.5, 0.2661]], "relaxed_in": "r²SCAN", "starting_structure": "a calculated one from the Open Quantum Materials Database"}, "ground_state": {"method": "r²SCAN", "program": "dft", "energy_above_hull_meV_per_atom": 81, "magnetic_order": "none"}, "notes_on_the_results": {"notes": ["At Sc, a coarser mesh of k-points changes the gradient by 9%.", "At Y, Zn1, Zn2 and Zn3, a coarser mesh of k-points may change the gradient by up to a quarter, or by 0.04 × 10²¹ V/m² where it is small."]}, "run_times": {"this_property": ["r²SCAN single point with electric field gradients (8 atoms, 2,916 k-points): 13 s on 16 vCPUs (AMD EPYC).", "r²SCAN single point with electric field gradients (8 atoms, 1,372 k-points): 19 s on 4 vCPUs (AMD EPYC).", "Together these used 4.7 vCPU-minutes."]}}